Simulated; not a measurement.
{"formula": "LaNiO3", "space_group": "Pnma", "property": "surface energy and work function", "of": {"face": "(0 1 0)", "terminations": ["LaO, with O at 1.66 Å beneath it as cut", "O, with Ni at 0.25 Å beneath it as cut"]}, "method": {"name": "r²SCAN on a slab", "program": "dft", "known_error": "In our r²SCAN tests on four faces of Fe and Ni, work functions were 0.25 to 1.0 eV too low, and Fe's mean surface energy matched measurement; other magnets' are untested."}, "notes": ["The slab was started in the crystal's magnetic order, and no other was tried at the face.", "The surface stress is rough: in our test on one face of a metal, it went from 0.8 to 1.9 N/m with the mesh and the thickness.", "The moments are sizes, for each element's outermost atoms, however deep those lie. Each is within a sphere whose radius is about 0.4 of its atom's shortest bond, so a change in that bond at the face changes the value by that alone.", "The cut breaks 27.1 La–O (2.48 to 3.01 Å) and 6.8 Ni–O (1.94 Å) bonds per nm², for the two new faces together.", "The slab's two sides differ, so its energy and stress are their means, and any pair of numbers is in the order of the terminations.", "The slab's atoms weren't shaken in DFT, so any distortion that orders the orbitals at the face may have been missed. In our tests with a U on six faces whose ions have a choice of orbitals, shaking lowered two surface energies, by 12 and 23%.", "The slab is bare and stoichiometric. A learned potential (PET-OMat) chose its cut and starting positions, from which r²SCAN relaxed it, with its middle held. A reconstruction may have been missed, and no other thickness was tried.", "The remaining notes are on the crystal's structure and ground state.", "Without a U, r²SCAN can turn an insulating oxide or halide with moments into a metal.", "r²SCAN can give a metal moments that are too large, or that the real one lacks, and can choose the wrong order."], "caution": "Some of these results are doubtful; see the notes after them.", "structure": {"cell": {"a": 5.393, "b": 7.643, "c": 5.472}, "sites": [["La", "4c", 0.0124, 0.25, 0.4969], ["Ni", "4a", 0, 0, 0], ["O", "4c", 0.4975, 0.25, 0.5606], ["O", "8d", 0.2353, 0.5328, 0.7356]], "relaxed_in": "r²SCAN", "starting_structure": "a calculated one from the Alexandria database", "slab": {"atoms": 40, "thickness_A": 15.3, "surface_cell": {"a": 5.39, "b": 5.47, "gamma": 90.0}}}, "values": {"mean_surface_energy_J_per_m2": 1.7, "work_function_eV": [2.81, 6.39], "mean_tensile_surface_stress_averaged_over_directions_N_per_m": 2.5, "outer_atoms_move_out_from_slab_middle_A": [{"La": -0.11, "O": 0.28}, {"O": -0.27}], "moment_within_spheres_of_topmost_atoms_μB": [{"Ni": 1.28}, {"Ni": 1.12}], "their_moment_within_spheres_in_the_crystal_μB": [{"Ni": 0.98}, {"Ni": 0.98}]}, "ground_state": {"method": "r²SCAN", "program": "dft", "energy_above_hull_meV_per_atom": 0, "magnetic_order": "ferromagnetic"}, "notes_on_the_results": {"notes": ["In r²SCAN+U (U = 2.4 eV on Ni) the crystal is a metal. Here it's relaxed and cut without the U, which our slabs keep only for closed shells, or for magnets with a clear gap. The slab's d or f electrons may still have settled in other orbitals than the crystal's, which isn't checked directly.", "Another cut of this face gives 1.73 J/m², as the mean of its two sides."]}, "run_times": {"this_property": ["The learned potential PET-OMat, first guess at the structure, which DFT may not use (20 atoms): 13 s on 4 vCPUs (AMD EPYC).", "The learned potential PET-OMat, screening and relaxations of candidate slabs, 5 runs: from 81 s (at most 96 atoms, 1 face) to 4.9 min (at most 96 atoms, 11 faces) on 16 vCPUs (AMD EPYC), summing to 12 min.", "r²SCAN relaxation in a fixed cell, 4 runs (spin-polarised, cell with vacuum): from 1.9 min (40 atoms, 35 k-points, 6 steps) to 9.6 min (80 atoms, 28 k-points, 7 steps) on 16 vCPUs (Intel Xeon), summing to 17 min.", "r²SCAN single point, 8 runs (spin-polarised): from 71 s (20 atoms, 1,040 k-points) to 15 min (80 atoms, 55 k-points, cell with vacuum) on 16 vCPUs, summing to 33 min.", "Together these used 17 vCPU-hours.", "These runs were for 4 cuts of its faces together."]}}